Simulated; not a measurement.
{"formula": "Hf2CrZn", "space_group": "P4/mmm", "property": "magnetic ordering temperature, exchange couplings and magnons", "method": {"name": "r²SCAN linear response, with a classical Monte Carlo", "program": "The DFT code and UppASD 6.0.2"}, "notes": ["The spins are turned slightly, with all the electrons free to relax, and the energy is mapped on E = −Σ J e·e over pairs of unit vectors, so a positive J favours parallel spins.", "The Curie–Weiss temperature is much rougher than an ordering temperature, and can have the wrong sign where couplings compete.", "A coupling's neighbours are the number of such pairs that an atom of its first site has, on average.", "The values leave out spin–orbit coupling.", "The remaining notes are on the crystal's structure and ground state.", "r²SCAN puts the magnetic metals Cr, Fe and Co too low in energy beside many of their compounds, so one that has been made can seem unstable, most of all where that element is among its competing phases.", "r²SCAN can give a metal moments that are too large, or that the real one lacks, and can choose the wrong order."], "caution": "Some of these results are doubtful; see the notes after them.", "values": {"curie_temperature_K": 486, "mean_field_temperature_K": 716, "curie_weiss_temperature_K": 716, "model_keeps_the_order": true, "magnon_bandwidth_meV": 473, "mean_spins_with_what_they_induce_μB": {"Cr": 1.49}, "chief_couplings": [{"pair": "Cr–Cr", "distance_Å": 3.23, "neighbours": 4, "J_meV": 41.3}, {"pair": "Cr–Cr", "distance_Å": 4.57, "neighbours": 4, "J_meV": -0.6}, {"pair": "Cr–Cr", "distance_Å": 6.75, "neighbours": 2, "J_meV": 8.2}]}, "structure": {"cell": {"a": 3.23, "c": 6.754}, "sites": [["Hf", "2g", 0, 0, 0.2444], ["Cr", "1c", 0.5, 0.5, 0], ["Zn", "1d", 0.5, 0.5, 0.5]], "relaxed_in": "r²SCAN", "starting_structure": "a calculated one from the Alexandria database"}, "ground_state": {"method": "r²SCAN", "program": "dft", "energy_above_hull_meV_per_atom": 91, "magnetic_order": "ferromagnetic"}, "notes_on_the_results": {"notes": ["In this calculation it is a metal. The moment on Hf (0.27 μB) counts as induced, and not as a spin. Induced moments are by Hirshfeld's partitioning.", "All of one atom's couplings add up to: Cr +185 meV. The model fades them out between 12 and 24 Å, and each sum is of the faded ones, though the chief couplings are given whole.", "In the model this order is stable against every small turn, so no spiral, canting or other order lies lower.", "The magnons are from linear spin-wave theory without anisotropy, and the stiffness D of ħω = Dq² is 697 meV Å². That is an exchange stiffness A of 5.9 pJ/m. But the long waves depend too much on distant couplings for that to be given as a value. The higher magnons would be broadened by the electrons' spin flips.", "The response is on a k-mesh of 1,800 points, with a smearing of 0.1 eV.", "A metal's distant couplings converge slowly. In our test on 142 metals of up to 16 atoms, by the force theorem, a k-mesh 1.5 times as fine, with the couplings faded out by 36 Å, changed the mean-field temperature by a median 1%. It changed those stiffnesses and magnon speeds that we would give as values by a median 3%, and one in ten by over 14%, and it reversed the order's stability against small turns in 9 of the metals."]}, "run_times": {"this_property": ["r²SCAN single point (4 atoms, 196 k-points, spin-polarised, light settings): 4 s on 4 vCPUs (Intel Xeon).", "r²SCAN single point with exchange couplings (4 atoms, 1,800 k-points, spin-polarised): 8.6 min on 4 vCPUs (Intel Xeon).", "UppASD, classical Heisenberg Monte Carlo temperature scan with the model's ground state and spin waves (1 spin and 415 couplings per cell, supercells of some thousands of spins): 7.3 min on 2 vCPUs (AMD EPYC).", "Together these used 49 vCPU-minutes."]}}